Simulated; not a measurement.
{"title": "A matched pair for the selective deposition of Ru: Ru(dmpd)₂, with SiMe₂(NMe₂)₂ as the inhibitor, on Ru(0001) and on SiO₂", "precursor": "Ru(dmpd)₂ [bis(2,4-dimethylpentadienyl)ruthenium]", "inhibitor": "SiMe₂(NMe₂)₂ [bis(dimethylamino)dimethylsilane]", "co-reactant": "H₂ [hydrogen]", "series": ["Selective deposition: each precursor, after SiMe₂(NMe₂)₂ [bis(dimethylamino)dimethylsilane], on two surfaces. The first is bare Ru(0001), and the second is amorphous SiO₂ with 4.1 OH per nm²", "Selective deposition: Ru(dmpd)₂ [bis(2,4-dimethylpentadienyl)ruthenium], after each inhibitor, on two surfaces. The first is bare Ru(0001), and the second is amorphous SiO₂ with 4.1 OH per nm²"], "method": "Plane-wave PAW DFT, on periodic slabs. Learned potentials quenched any glass and proposed the poses and paths, and r²SCAN+rVV10 refined the lowest, so it gives the structures, bond lengths and charges. The other functionals' energies are single points on those structures, with hybrids only where the slab has a gap. A lower pose or path may exist, and only a few sorts of first reaction were searched. On a layer those were up to three sorts at what is left of the surface, and one attack on the inhibitor.", "known_errors": "Such calculations failed our test of whether they predict a measured selectivity. A kinetic rule, which we fixed beforehand, turned their energies into a call of growth on one surface, on the other, or with no selectivity. It was right for 22 of 50 published cases (44%), where always saying “no selectivity” is right for 25. Of the 25 selective cases it got 6 and had 3 backwards, and it called 9 of the other 25 selective. Where all the functionals agreed it was right for 19 of 38. On 24 further cases it got 11, as does that same guess. This tests the slabs, the energies and that rule together, and says nothing of any one energy's accuracy. The simpler comparisons of rates that are given here weren't tested themselves, and neither they nor the methods' agreement should be read as a forecast of whether or where a film grows. Each surface is one small, ideal patch, which is taken to stay as it is. A rate is that of the most reactive site that was found, however scarce, so a face with few such sites can seem as reactive as one with many. Steps, grain boundaries, dirt, later reactions, the precursor's decomposition in the gas and the growth of nuclei are left out, so a ratio of first steps' rates isn't a film's selectivity. This method's transition states missed our check against measurements: r²SCAN+rVV10 put 18 of 19, mostly of small molecules on silicon and metals, lower against the gas than experiments do, and was off by 0.38 eV on average (76% of their mean size, or 3.7 decades in a rate at 250 °C), and rev-vdW-DF2 by 0.30 eV (59%). A second check judged r²SCAN+rVV10's mean errors by pass marks that we fixed beforehand. Its measurements are mostly of small molecules, and its desorptions mostly of weakly bound ones, near 200 K. The 55 free-energy barriers to desorption from metals were 22% off, mostly too high, which passes, but is no better than guessing one value for all (rev-vdW-DF2 was 30% off, mostly too low, and misses). Without Au and Ag r²SCAN+rVV10's error is 32%, which would miss. The 31 on bare oxides and graphite were 18% off, which passes (rev-vdW-DF2 was 29% off, and misses). The 20 prefactors of desorption were 1.5 decades off, mostly too high, which only just passes, but is no better than guessing one value for all. The 16 free-energy barriers to a first reaction on metals were 26% off, mostly too low, which misses (rev-vdW-DF2 was 26% off, mostly too low, and misses). The 14 free-energy barriers to a layer's decomposition on metals were 51% off, mostly too high, which misses, and is no better than guessing one value for all (rev-vdW-DF2 was 50% off, and misses). The worst was four times too high, in a perfect layer that left its fragments no free site, and 3 more layers gave no value. The 10 chances that a precursor reacts at a collision were 4.2 decades off, too high in 8, which misses, and is no better than guessing one value for all (rev-vdW-DF2 was 4.0 decades off, too high in 8, and misses). About half of those references are our estimates from the dose that saturates a face, whereas the calculation is for its best site. The 12 chances that H₂ or CH₄ reacts at a collision with a metal were 1.6 decades off, too high in 12, which passes (rev-vdW-DF2 was 1.0 decades off, too high in 10, and passes). The 43 full layers' densities were 27% off, which misses. On metals the outcome was right for 42 of 43 molecules that react on heating, and 18 of 27 that leave whole, which misses. Another 5 of its slowest cases hadn't ended. No rate was checked for a precursor of Mo, Ru or Hf, on a native oxide, or for any precursor on a layer. The SiO₂ slab isn't in its lowest form. The values here count from the slab as it was prepared, unless they say otherwise.", "definitions": "Energies are electronic ones, in eV, with no zero-point term. A binding energy, a top and a reaction energy count from the surface and the molecule apart, and are negative where they lie lower. A reaction's top is its highest saddle, or what stands in for one, and its products may lie higher still. Its barrier is that top above the whole molecule's bound state, as it's given. No barrier was searched between that state and the gas or a path's start, so the desorption barrier is taken as the binding's size. A reaction's values are those of the site where its path was followed, and its product may lie lower at another. A table of the fastest reaction's rates takes each method's own fastest at each temperature. But on a layer each reaction's way in from the gas was followed too, and gives the top where it's the harder step. A layer's loss counts from the intact layer, with any co-reactant apart. It's that of one of the better-held molecules, so a weaker one may go sooner, and the last ones later. A method that has no value for it is given r²SCAN+rVV10's in the fates. Those and the uptakes are a freshly dosed layer's, before any co-reactant. A star marks what is bound to the surface, and ·H a molecule or ligand that has taken up a hydrogen.", "rates": {"about": "Rates are by transition-state theory, from each named method's energies on r²SCAN+rVV10's structures, with a value for each temperature. The spread is the range of the methods' logarithms. rev-vdW-DF2 and optB88-vdW are close kin, so their agreement shows little. Gases are ideal, with their translation, rigid rotation, symmetry number and spin. Calculated vibrations are r²SCAN+rVV10's harmonic ones, of the whole molecule and of the surface's light atoms that it engages. A small imaginary one counts as real, and any under 50 cm⁻¹ is raised to that. Estimated vibrations come from a rule of ours, which turns a gas's rigid motions into soft vibrations and is fitted to calculated ones, so their prefactors are only typical ones. On 919 calculated states, most of them outside that fit, it misses the free energy's thermal part by 12% on average (about 13-fold in a rate at 280 °C), and by far more with bulky ligands, so it's shifted to match a like calculated state where there is one. For a bulky precursor that is bonded or reacting on an insulator's layer, that shift instead comes from fits of ours to how tightly its structure is held, made on about 4,000 calculated states. With each face left out in turn, they miss those states' thermal part by 5% on average (about threefold in a rate at 250 °C). They're less sure in the most crowded states, and at a top that is no saddle. On a conductor's layer the same fits are used, and are less sure, since they were made on insulators. They're corrected there by half of their mean miss on the clean face, for that precursor or else for others. Every site is taken to cover 0.2 nm², to match the calculated one, to ignore its neighbours and to trap each molecule that strikes it while it's empty. Desorption follows from that by detailed balance. “At once” marks a constant over kT/h, about 10¹³ s⁻¹, where this theory fails and no spread is given. A reaction's rate is how fast an unreacted site is converted for good, if that were its only reaction. A product can fall back until its by-product leaves, or until a further step uses it up, which is assumed to take a second. Only the time that a site spends unreacted is counted, so a rate can exceed that step's. A layer's group that leaves as a molecule counts as lost only once it's in the gas. An H atom that splits off an arriving molecule on a metal is assumed not to return. The rate includes the wait for a molecule, so it can't exceed the collisions, and methods that all reach that limit may still differ on the barrier. Tunnelling, other conformers and a weakly bound molecule's free gliding are left out, so the spread isn't the whole error. These are single steps on an ideal face, and not rates of growth.", "celsius": [150, 250, 350], "pressures_Pa": {"precursor": 10, "inhibitor": 100, "co-reactant": 100}}, "surfaces": {"Ru(0001)": {"is": "bare Ru(0001)", "work_function_eV": {"r²SCAN+rVV10": 5.15}}, "SiO₂": {"is": "amorphous SiO₂ with 4.1 OH per nm²", "note": "This is one patch of 1.5 nm² of one glass, whose sites differ from each other and from other patches'. It has strained small rings, and hollows about 5 Å deep.", "slab's_band_edges_from_the_vacuum_eV": {"r²SCAN+rVV10": {"highest_filled": -8.15, "lowest_empty": -1.93}, "HSE06-D3(BJ)": {"highest_filled": -9.09, "lowest_empty": -1.75}}}}, "precursor_on_the_clean_surfaces": {"Ru(0001)": {"cell": "1.01 nm², 64 atoms before the gas, 3×3 k-points and 510 eV", "doubts": ["Some of these results are doubtful; see the notes after them."], "whole_molecule": {"held_by": "3 bonds between its Ru and the face's Ru and 8 bonds between its C and the face's Ru", "shortest_distances_Å": {"its Ru to the face's Ru": 2.62, "its C to the face's Ru": 2.16}, "its_most_stretched_bond": "Ru–C, by 91%", "bader_charge_of_the_bound_molecule_e": -0.93, "binding_energy_eV": {"r²SCAN+rVV10": -3.71, "rev-vdW-DF2": -3.01, "optB88-vdW": -2.71, "spread": "1.00 eV (27%)"}, "vibrations": "calculated", "desorption": {"log10_prefactor_per_second_at_250_C": 19.7, "log10_rate_constant_per_second": {"r²SCAN+rVV10": [-27.1, -18.2, -12.1], "rev-vdW-DF2": [-18.8, -11.4, -6.5], "optB88-vdW": [-15.1, -8.5, -4.0], "spread": [12.0, 9.7, 8.1]}}}, "fastest_reaction_by_r²SCAN+rVV10_at_250_C": {"equation": "Ru(dmpd)₂ → C₁₄H₂₁Ru* + H*, by C–H scission", "doubts": ["Some of these results are doubtful; see the notes after them."], "sort": "scission of one of its C–H bonds", "lengths_at_its_top_Å": {"C–H, parting": 1.42}, "bader_charge_of_the_gas's_atoms_at_its_end_e": -1.31, "reaction_energy_eV": {"r²SCAN+rVV10": -4.45, "rev-vdW-DF2": -3.7, "optB88-vdW": -3.37, "spread": "1.08 eV (24%)"}, "vibrations": "calculated", "notes_on_the_results": {"doubts": ["On its path the molecule comes near its periodic image, so the values include that contact.", "Its reaction energy is that of a lower form of the product, to which no way was calculated."]}}, "notes_on_the_results": {"doubts": ["The bound molecule comes within 2.5 Å of its periodic image, so its energy includes that contact.", "The bound molecule has a bond far longer than in the gas (Ru–C, by 91%), so it's only loosely called whole. Its binding, and the barriers that count from it, are those of a molecule that has already opened or partly come apart."]}}, "SiO₂": {"whole_molecule": {"held_by": "no bond or hydrogen bond, going by distances", "shortest_distances_Å": {"its Ru to the face's H": 2.83}, "bader_charge_of_the_bound_molecule_e": 0.08, "binding_energy_eV": {"r²SCAN+rVV10": -1.28, "rev-vdW-DF2": -1.14, "optB88-vdW": -1.51, "HSE06-D3(BJ)": -1.37, "ωB97M-V": -1.39, "spread": "0.37 eV (29%)"}, "vibrations": "calculated", "desorption": {"log10_prefactor_per_second_at_250_C": 18.0, "log10_rate_constant_per_second": {"r²SCAN+rVV10": [4.3, 6.9, 8.7], "rev-vdW-DF2": [5.9, 8.2, 9.8], "optB88-vdW": [1.6, 4.7, 6.8], "HSE06-D3(BJ)": [3.2, 6.0, 7.9], "ωB97M-V": [2.9, 5.8, 7.8], "spread": [4.3, 3.5, 3.0]}}}, "fastest_reaction_by_r²SCAN+rVV10_at_250_C": {"equation": "O–H* + Ru(dmpd)₂ → O–Ru(dmpd)* + Hdmpd", "doubts": ["Its top is the highest structure on the lowest way through all that DFT's search calculated, and may be no true saddle.", "Some of these results are doubtful; see the notes after them."], "sort": "exchange of its dmpd with the face's O–H", "lengths_at_its_top_Å": {"O–H, parting": 1.35, "H–C, forming": 1.41, "Ru–O, forming": 3.38}, "reaction_energy_with_the_by_product_in_the_gas_eV": {"r²SCAN+rVV10": 0.94, "rev-vdW-DF2": 0.92, "optB88-vdW": 0.64, "HSE06-D3(BJ)": 0.78, "ωB97M-V": 0.88, "spread": "0.30 eV (32%)"}, "desorption_barrier_of_the_by_product_eV": {"r²SCAN+rVV10": 1.68, "rev-vdW-DF2": 1.51, "optB88-vdW": 1.65, "HSE06-D3(BJ)": 1.41, "ωB97M-V": 1.55, "spread": "0.27 eV (16%)"}, "vibrations": "calculated", "log10_prefactor_per_second_at_250_C": 12.4, "notes_on_the_results": {"doubts": ["An approximate top stands in for its transition state, so its rate is rough.", "Its rate has the by-product leave before the product takes its settled form. If the two go together, the reaction may last more readily than its rate says, by up to 1.1 decades in r²SCAN+rVV10 at 250 °C."]}}}}, "inhibitor_on_the_clean_surfaces": {"Ru(0001)": {"cell": "1.01 nm², 64 atoms before the gas, 3×3 k-points and 510 eV", "whole_molecule": {"held_by": "2 bonds between its N and the face's Ru", "shortest_distances_Å": {"its N to the face's Ru": 2.3}, "its_most_stretched_bond": "Si–N, by 4%", "bader_charge_of_the_bound_molecule_e": 0.05, "binding_energy_eV": {"r²SCAN+rVV10": -2.08, "rev-vdW-DF2": -1.63, "optB88-vdW": -1.66, "spread": "0.45 eV (22%)"}, "vibrations": "calculated", "desorption": {"log10_prefactor_per_second_at_250_C": 20.5, "log10_rate_constant_per_second": {"r²SCAN+rVV10": [-3.6, 1.0, 4.1], "rev-vdW-DF2": [1.7, 5.3, 7.8], "optB88-vdW": [1.4, 5.0, 7.5], "spread": [5.3, 4.3, 3.7]}}}, "fastest_reaction_by_r²SCAN+rVV10_at_250_C": {"equation": "SiMe₂(NMe₂)₂ → C₆H₁₇N₂Si* + H*, by C–H scission", "doubts": ["Some of these results are doubtful; see the notes after them."], "sort": "scission of one of its C–H bonds", "lengths_at_its_top_Å": {"C–H, parting": 1.42}, "bader_charge_of_the_gas's_atoms_at_its_end_e": -0.55, "reaction_energy_eV": {"r²SCAN+rVV10": -2.75, "rev-vdW-DF2": -2.23, "optB88-vdW": -2.15, "spread": "0.60 eV (22%)"}, "vibrations": "calculated", "log10_prefactor_per_second_at_250_C": 12.3, "notes_on_the_results": {"doubts": ["Its reaction energy is that of a lower form of the product, to which no way was calculated."]}}, "other_reactions": [{"equation": "SiMe₂(NMe₂)₂ → SiMe₂(NMe₂)* + NMe₂*", "r²SCAN+rVV10": {"reaction_energy_eV": -2.41}, "notes_on_the_results": {"doubts": ["At 250 °C its product mostly falls back."]}}]}, "SiO₂": {"whole_molecule": {"held_by": "2 hydrogen bonds between its N and the face's H", "shortest_distances_Å": {"its N to the face's H": 1.6}, "bader_charge_of_the_bound_molecule_e": 0.17, "binding_energy_eV": {"r²SCAN+rVV10": -1.3, "rev-vdW-DF2": -1.23, "optB88-vdW": -1.45, "HSE06-D3(BJ)": -1.28, "ωB97M-V": -1.21, "spread": "0.24 eV (18%)"}, "vibrations": "calculated", "desorption": {"log10_prefactor_per_second_at_250_C": 20.2, "log10_rate_constant_per_second": {"r²SCAN+rVV10": [5.7, 8.5, 10.3], "rev-vdW-DF2": [6.5, 9.1, 10.9], "optB88-vdW": [3.9, 7.0, 9.1], "HSE06-D3(BJ)": [5.9, 8.6, 10.4], "ωB97M-V": [6.7, 9.3, 11.0], "spread": [2.8, 2.3, 1.9]}}}, "fastest_reaction_by_r²SCAN+rVV10_at_250_C": {"equation": "O–H* + SiMe₂(NMe₂)₂ → O–SiMe₂(NMe₂)* + HNMe₂", "sort": "exchange of its NMe₂ with the face's O–H", "lengths_at_its_top_Å": {"O–H, parting": 1.95, "H–N, forming": 1.02, "Si–O, forming": 2.2}, "desorption_barrier_of_the_by_product_eV": {"r²SCAN+rVV10": 0.41, "rev-vdW-DF2": 0.37, "optB88-vdW": 0.54, "HSE06-D3(BJ)": 0.41, "ωB97M-V": 0.45, "spread": "0.17 eV (41%)"}, "vibrations": "calculated", "log10_prefactor_per_second_at_250_C": 11.3}}}, "inhibitor_layers": {"Ru(0001)": {"form": "a layer of SiC₆H₁₇N₂ from SiMe₂(NMe₂)₂, held by C–Ru and N–Ru bonds (SiMe₂(NMe₂)₂ → SiC₆H₁₇N₂* + ½ H₂)", "molecules_in_the_cell": 3, "molecules_per_nm2": 1.9, "height_Å": 5.5, "bonds_to_the_face": {"C–Ru": {"for_each_molecule": 1.7, "mean_Å": 2.22}, "N–Ru": {"for_each_molecule": 1.3, "mean_Å": 2.29}}, "share_of_the_face_hidden_from_above": 0.93, "widest_opening_from_above_Å": 1.3, "widest_opening_with_one_missing_Å": 5.4, "energy_of_adding_the_first_eV": {"r²SCAN+rVV10": -2.2, "rev-vdW-DF2": -1.79, "optB88-vdW": -1.77, "spread": "0.43 eV (20%)"}, "loss_by_heat": {"equation": "C₆H₁₇N₂Si* → CH₂* + C₅H₁₅N₂Si*", "doubts": ["Only the scission of one of each molecule's Si–C bonds was searched. Its other bonds may part far sooner.", "Some of these results are doubtful; see the notes after them."], "reaction_energy_eV": {"r²SCAN+rVV10": -0.59, "rev-vdW-DF2": -0.53, "optB88-vdW": -0.32, "spread": "0.27 eV (46%)"}, "vibrations": "calculated and estimated", "log10_rate_of_crossing_its_top_per_molecule_per_second": {"r²SCAN+rVV10": [10.8, 11.1, 11.4], "rev-vdW-DF2": [10.8, 11.2, 11.4], "optB88-vdW": [8.9, 9.6, 10.1], "spread": [1.9, 1.6, 1.3]}, "notes_on_the_results": {"doubts": ["By r²SCAN+rVV10 at 250 °C its product mostly falls back, so its rate of crossing is an upper limit on its decomposing by this path.", "In C₆H₁₇N₂Si* → CH₂* + C₅H₁₅N₂Si* nothing was followed to the gas. Its products were reached by no joined path, and may still lie far above their lowest places. So the molecule may decompose nearly as fast as it crosses that top.", "Its reaction energy is that of a lower form of the product, to which no way was calculated."]}}, "loss_by_H₂": {"equation": "C₆H₁₇N₂Si* + H₂ → SiMe₂(NMe₂)₂ + H*", "doubts": ["Some of these results are doubtful; see the notes after them."], "reaction_energy_with_the_by_product_in_the_gas_eV": {"r²SCAN+rVV10": 0.63, "rev-vdW-DF2": 0.38, "optB88-vdW": 0.56, "spread": "0.25 eV (40%)"}, "vibrations": "calculated", "log10_rate_per_molecule_per_second": {"r²SCAN+rVV10": [0.7, 1.6, 2.1], "rev-vdW-DF2": [0.1, 0.9, 1.4], "optB88-vdW": [-0.5, 0.5, 1.1], "spread": [1.2, 1.1, 1.0]}, "notes_on_the_results": {"doubts": ["The layer is crowded, in that its weakest molecule gains 1.4 eV less than a lone one in r²SCAN+rVV10. Any one molecule's loss can relieve that, so a fast loss may only thin the layer."]}}}, "SiO₂": {"form": "a layer of SiC₄H₁₂N from SiMe₂(NMe₂)₂, held by Si–O bonds, in place of some of the face's H (SiMe₂(NMe₂)₂ + H* → SiC₄H₁₂N* + C₂H₇N)", "molecules_in_the_cell": 3, "molecules_per_nm2": 2.1, "height_Å": 3.8, "bonds_to_the_face": {"Si–O": {"for_each_molecule": 1.0, "mean_Å": 1.68}}, "share_of_the_face_hidden_from_above": 0.74, "widest_opening_from_above_Å": 4.0, "widest_opening_with_one_missing_Å": 6.1, "face's_protons_left_in_the_cell": {"O–H": 3}, "energy_of_adding_the_first_eV": {"r²SCAN+rVV10": -1.47, "rev-vdW-DF2": -1.4, "optB88-vdW": -1.56, "HSE06-D3(BJ)": -1.49, "ωB97M-V": -1.41, "spread": "0.16 eV (11%)"}, "loss_by_heat": {"equation": "C₄H₁₂NOSi* + H* → C₄H₁₃NOSi", "doubts": ["Some of these results are doubtful; see the notes after them."], "reaction_energy_with_the_by_product_in_the_gas_eV": {"r²SCAN+rVV10": 2.52, "rev-vdW-DF2": 2.26, "optB88-vdW": 2.59, "HSE06-D3(BJ)": 2.54, "ωB97M-V": 2.56, "spread": "0.33 eV (13%)"}, "vibrations": "calculated", "log10_rate_per_molecule_per_second": {"r²SCAN+rVV10": [-11.2, -6.6, -3.4], "rev-vdW-DF2": [-9.2, -4.9, -2.0], "optB88-vdW": [-10.5, -5.7, -2.6], "HSE06-D3(BJ)": [-10.9, -6.3, -3.2], "ωB97M-V": [-10.9, -6.3, -3.2], "spread": [2.0, 1.7, 1.4]}, "notes_on_the_results": {"doubts": ["Another proposed path, which might be lower, came to nothing in DFT.", "A path with a saddle 0.22 eV lower was passed over, for its poorer product or its other stages.", "The layer is crowded, in that its weakest molecule gains 0.5 eV less than a lone one in r²SCAN+rVV10. Any one molecule's loss can relieve that, so a fast loss may only thin the layer."]}}, "loss_by_H₂": {"equation": "C₄H₁₂NSi* + H₂ → C₄H₁₃NSi + H*", "doubts": ["Some of these results are doubtful; see the notes after them."], "reaction_energy_with_the_by_product_in_the_gas_eV": {"r²SCAN+rVV10": 1.38, "rev-vdW-DF2": 1.21, "optB88-vdW": 1.52, "HSE06-D3(BJ)": 1.34, "ωB97M-V": 1.49, "spread": "0.31 eV (22%)"}, "vibrations": "calculated", "log10_rate_per_molecule_per_second": {"r²SCAN+rVV10": [-27.7, -21.8, -17.7], "rev-vdW-DF2": [-26.4, -20.7, -16.8], "optB88-vdW": [-27.9, -21.9, -17.8], "HSE06-D3(BJ)": [-27.3, -21.4, -17.4], "ωB97M-V": [-30.0, -23.6, -19.2], "spread": [3.6, 2.9, 2.4]}, "notes_on_the_results": {"doubts": ["The layer is crowded, in that its weakest molecule gains 0.5 eV less than a lone one in r²SCAN+rVV10. Any one molecule's loss can relieve that, so a fast loss may only thin the layer."]}}}}, "precursor_on_a_full_layer": {"Ru(0001)": {"note": "These take the layer as given, though r²SCAN+rVV10 doesn't show it to stay at 150 or 250 or 350 °C.", "cell": "1.57 nm², with 178 atoms in the slab and its layer, 2×2 k-points and a cutoff of 510 eV", "whole_molecule": {"held_by": "no bond or hydrogen bond, going by distances", "shortest_distances_Å": {"its C to an inhibitor's H": 2.59}, "height_of_its_Ru_above_the_undisturbed_layer's_highest_heavy_atom_Å": 1.7, "bader_charge_of_the_bound_molecule_e": 0.0, "binding_energy_eV": {"r²SCAN+rVV10": -0.8, "rev-vdW-DF2": -0.65, "optB88-vdW": -0.94, "spread": "0.29 eV (36%)"}, "vibrations": "estimated", "desorption": {"log10_prefactor_per_second_at_250_C": 18.9, "log10_rate_constant_per_second": {"r²SCAN+rVV10": [10.8, 12.4, "at once"], "rev-vdW-DF2": [12.5, "at once", "at once"], "optB88-vdW": [9.1, 11.0, 12.2], "spread": [3.4, null, null]}}}, "fastest_reaction_by_r²SCAN+rVV10_at_250_C": {"equation": "Ru(dmpd)₂ → C₁₄H₂₁Ru* + H*, by C–H scission", "doubts": ["Some of these results are doubtful; see the notes after them."], "sort": "scission of one of its C–H bonds", "lengths_at_its_top_Å": {"C–H, parting": 1.87}, "reaction_energy_eV": {"r²SCAN+rVV10": 0.68, "rev-vdW-DF2": 0.96, "optB88-vdW": 0.7, "spread": "0.28 eV (41%)"}, "vibrations": "estimated", "log10_prefactor_per_second_at_250_C": 13.4, "notes_on_the_results": {"doubts": ["By r²SCAN+rVV10 at 250 °C its H could return within a second, so its rate holds only if that H is carried off.", "Its product has a RuC₁₄H₂₁ with no bond to the face or the layer. Whether that would stay wasn't calculated.", "The search moved inhibitors by up to 2.5 Å across the face, and the energies include that. No barrier to those moves was calculated, so the layer may block more than this shows."]}}}, "SiO₂": {"whole_molecule": {"held_by": "no bond or hydrogen bond, going by distances", "shortest_distances_Å": {"its H to the face's O": 2.53}, "height_of_its_Ru_above_the_undisturbed_layer's_highest_heavy_atom_Å": 1.3, "bader_charge_of_the_bound_molecule_e": 0.01, "binding_energy_eV": {"r²SCAN+rVV10": -0.87, "rev-vdW-DF2": -0.82, "optB88-vdW": -1.2, "HSE06-D3(BJ)": -0.92, "ωB97M-V": -0.99, "spread": "0.38 eV (44%)"}, "vibrations": "estimated", "desorption": {"log10_prefactor_per_second_at_250_C": 18.9, "log10_rate_constant_per_second": {"r²SCAN+rVV10": [9.9, 11.6, 12.8], "rev-vdW-DF2": [10.5, 12.1, "at once"], "optB88-vdW": [5.9, 8.5, 10.1], "HSE06-D3(BJ)": [9.3, 11.1, 12.4], "ωB97M-V": [8.5, 10.5, 11.9], "spread": [4.6, 3.6, null]}}}, "other_reactions": [{"equation": "O–[C₄H₁₂NSi]* + Ru(dmpd)₂ → O–Ru(dmpd)* + [C₄H₁₂NSi]dmpd, where the inhibitor's group is in square brackets", "doubts": ["Its way in between the inhibitors wasn't followed all the way from the gas, and may have a higher point."], "r²SCAN+rVV10": {"reaction_energy_with_the_by_product_in_the_gas_eV": 2.5}}]}}, "precursor_on_a_layer_with_one_molecule_missing": {"Ru(0001)": {"note": "These take the layer as given, though r²SCAN+rVV10 doesn't show it to stay at 150 or 250 or 350 °C.", "cell": "1.57 nm², with 152 atoms in the slab and its layer, 2×2 k-points and a cutoff of 510 eV", "not_searched": ["No further reaction was searched, since in the learned potential the precursor reacts freely with the face itself."], "whole_molecule": {"held_by": "bonding of its Ru to the face's Ru and bonding of its C to the face's Ru", "shortest_distances_Å": {"its C to the face's Ru": 2.1, "its Ru to the face's Ru": 2.54}, "height_of_its_Ru_above_the_undisturbed_layer's_highest_heavy_atom_Å": -2.5, "bader_charge_of_the_bound_molecule_e": -1.0, "binding_energy_eV": {"r²SCAN+rVV10": -0.83, "rev-vdW-DF2": -0.27, "optB88-vdW": -0.26, "spread": "0.57 eV (69%)"}, "vibrations": "estimated", "desorption": {"log10_prefactor_per_second_at_250_C": 20.2, "log10_rate_constant_per_second": {"r²SCAN+rVV10": [9.8, 11.8, "at once"], "rev-vdW-DF2": ["at once", "at once", "at once"], "optB88-vdW": ["at once", "at once", "at once"]}}}, "fastest_reaction_by_r²SCAN+rVV10_at_250_C": {"equation": "Ru(dmpd)₂ → C₁₄H₂₁Ru* + H*, by C–H scission", "doubts": ["Some of these results are doubtful; see the notes after them."], "sort": "scission of one of its C–H bonds", "lengths_at_its_top_Å": {"C–H, parting": 1.45}, "reaction_energy_eV": {"rev-vdW-DF2": -0.76, "optB88-vdW": -0.72}, "vibrations": "estimated", "notes_on_the_results": {"doubts": ["By r²SCAN+rVV10 at 250 °C its H could return within a second, so its rate holds only if that H is carried off.", "Its saddle wasn't followed down to the reactants and the products.", "Its own way in had a hump, which isn't counted, since in the learned potential another pose gets to the face more easily. No path between the two was searched.", "The search moved inhibitors by up to 1.8 Å across the face, and the energies include that. No barrier to those moves was calculated, so the layer may block more than this shows."]}}}, "SiO₂": {"whole_molecule": {"held_by": "no bond or hydrogen bond, going by distances", "shortest_distances_Å": {"its C to an inhibitor's H": 2.52}, "height_of_its_Ru_above_the_undisturbed_layer's_highest_heavy_atom_Å": 0.2, "bader_charge_of_the_bound_molecule_e": 0.02, "binding_energy_eV": {"r²SCAN+rVV10": -0.78, "rev-vdW-DF2": -0.71, "optB88-vdW": -1.08, "HSE06-D3(BJ)": -0.86, "ωB97M-V": -0.88, "spread": "0.37 eV (47%)"}, "vibrations": "estimated", "desorption": {"log10_prefactor_per_second_at_250_C": 18.9, "log10_rate_constant_per_second": {"r²SCAN+rVV10": [11.0, 12.5, "at once"], "rev-vdW-DF2": [11.8, "at once", "at once"], "optB88-vdW": [7.4, 9.6, 11.1], "HSE06-D3(BJ)": [10.0, 11.8, 12.9], "ωB97M-V": [9.8, 11.5, 12.7], "spread": [4.4, null, null]}}}, "fastest_reaction_by_r²SCAN+rVV10_at_250_C": {"equation": "O–H* + Ru(dmpd)₂ → O–Ru(dmpd)* + Hdmpd", "sort": "exchange of its dmpd with the face's O–H", "lengths_at_its_top_Å": {"O–H, parting": 1.15, "H–C, forming": 1.5, "Ru–O, forming": 2.25}, "vibrations": "calculated and estimated", "log10_prefactor_per_second_at_250_C": 13.8, "notes_on_the_results": {"doubts": ["The search met a form of the layer that lies 0.30 eV below the one that it was given, and its energies count from that."]}}, "notes_on_the_results": {"doubts": ["The search met a form of the layer that lies 0.30 eV below the one that it was given, and its energies count from that."]}}}, "comparison": {"about": "These are calculated steps on ideal slabs, and no forecast of whether or where a film grows, even where the methods agree. A rule that we built on such steps called 22 of 50 published cases of selective deposition rightly (44%), where always saying “no selectivity” gets 25. What follows comes from the same states as the rates above. The precursor's uptake is how often an empty site gains it for at least a second. Where the bound molecule stays that long, every collision is assumed to count, less any that a calculated saddle before that state turns back. Otherwise it's the collisions times the chance of its likeliest reaction that leaves its central atom there. It has a range where a product can fall back or carry that atom off, or where the whole molecule, if it ignored its neighbours, would fill most sites but leaves within a second, as the further step that uses that state up takes a second or no time. Where r²SCAN+rVV10 has a by-product leave within that second, its calculated exit is the further step, and gives no range. By our own criterion the inhibitor stays where a lone molecule takes the layer's form within 100 s at 100 Pa, and then can't return to the gas within a second. A form that loses an H to a metal, or an acidic one to a bare metallic nitride's N or a metal's adsorbed O (whose hop to the metal is assumed), stays instead unless it's over 0.2 eV uphill in free energy, with that H adsorbed or gone as H₂ at 0.1 Pa, and always where we lack the H's energy. The layer is then taken to be complete, unless heat removes one of its molecules, or takes one over the top of a scission on a metal (other than a β hydrogen's), within a second, which may only thin it, and the precursor then has no rate. Nor has it where a form that wouldn't last crosses such a top, or loses one of two fragments other than H, sooner than it returns to the gas. Otherwise, where no form stays the surface is taken to be clean, though a few molecules may still break there, and where only another form does, whose layer wasn't calculated, the precursor has no rate. A layer is full by our own cut-off on what a further molecule gains, and a missing molecule's site is as it was before the inhibitor came. Further bonds, cross-links and reactions of a molecule's leftover ligands are left out, and only a few sorts of loss were searched. A form that has given off a by-product is assumed not to return, though on a hydroxylated oxide it might, by taking a neighbouring OH's proton.", "the_inhibitor's_fate": {"Ru(0001)": {"note": "These leave out a possible way of decomposing, which wasn't searched.", "r²SCAN+rVV10": ["thins or decomposes", "thins or decomposes", "thins or decomposes"], "rev-vdW-DF2": ["thins or decomposes", "thins or decomposes", "thins or decomposes"], "optB88-vdW": ["thins or decomposes", "thins or decomposes", "thins or decomposes"]}, "SiO₂": {"r²SCAN+rVV10": ["stays", "stays", "stays"], "rev-vdW-DF2": ["stays", "stays", "stays"], "optB88-vdW": ["stays", "stays", "stays"], "HSE06-D3(BJ)": ["stays", "stays", "stays"], "ωB97M-V": ["stays", "stays", "stays"]}}, "log10_of_the_precursor's_uptake_on_Ru(0001)_over_that_on_SiO₂": {"without the inhibitor": {"r²SCAN+rVV10": [9.6, 7.4, 5.9], "rev-vdW-DF2": [9.4, 7.2, 5.8], "optB88-vdW": ["0.0 to 6.0", 4.5, 3.5], "spread": [9.6, 2.9, 2.4]}}, "at_250_C": {"the inhibitor": "By r²SCAN+rVV10, on Ru(0001) the inhibitor thins or decomposes, and on SiO₂ it stays. On Ru(0001) heat breaks up a better-held molecule of the layer in very roughly 10^-11 s (C₆H₁₇N₂Si* → CH₂* + C₅H₁₅N₂Si*, -0.6 eV), though its fragments may rejoin. What that leaves can differ from the calculated gap. On Ru(0001) H₂ removes a better-held molecule of the layer in about 10^-2 s (C₆H₁₇N₂Si* + H₂ → SiMe₂(NMe₂)₂ + H*, +0.6 eV), which may only thin it, as it's crowded. What that leaves can differ from the calculated gap. On SiO₂ one more molecule would still lower the free energy, by up to 0.5 eV, so a real layer may be denser, and may block better. On SiO₂ each of its molecules keeps a reactive group on its Si, whose further reactions are left out.", "without the inhibitor": "By r²SCAN+rVV10, on Ru(0001) the precursor binds by 3.7 eV and stays, and is assumed to be taken up at every collision, which is an upper limit, as any barrier on its way in is left out. On Ru(0001) its bound state already has a bond far longer than in the gas, and so is partly reacted. On SiO₂ the precursor is taken up by reacting (O–H* + Ru(dmpd)₂ → O–Ru(dmpd)* + Hdmpd), at very roughly 10^-3 s⁻¹. On SiO₂ the top is approximate, so the rate is rough. On SiO₂ that reaction may have an easier way than the one that is given, so the rate may be too low. Its calculated uptake is at least tenfold faster on Ru(0001) by all 3 methods."}}, "run_times": {"about": "Measured hours of all the calculations that this pair draws on, most of which other records share. A card is a GPU.", "programs": ["dft", "dft", "PET-MAD-S 1.6.0", "dft-python", "simple-dftd3 1.7"], "r²SCAN+rVV10": {"core_hours": 1707.63, "card_hours": 0.18}, "rev-vdW-DF2": {"core_hours": 173.72}, "optB88-vdW": {"core_hours": 168.62}, "HSE06-D3(BJ)": {"core_hours": 27.06, "card_hours": 0.11}, "ωB97M-V": {"core_hours": 104.86, "card_hours": 0.22}, "searches, and other runs": {"core_hours": 704.05, "card_hours": 0.22}}}